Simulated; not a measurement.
{"formula": "AgIn3P2Se2", "space_group": "P-4m2", "property": "point defect", "of": {"defect": "Sn on In's site", "site": ["In", "1d", 0, 0, 0.5]}, "method": {"name": "HSE06 supercell at one k-point, with the atoms held where r²SCAN+rVV10 left them after a search in PBEsol, and corrected for its size", "program": "VASP 6.6.1, with our DFT code for the band gap and the permittivities, and pydefect 0.10.1 for the correction"}, "notes": ["Only the nearest neighbours are listed, so longer bonds may be left out.", "A shallow level's depth isn't the hybrid's own, since the model takes its mass and permittivity from the study in r²SCAN.", "The remaining notes are on the crystal's structure and ground state.", "r²SCAN+rVV10 puts Cu's and Ag's filled d levels too high, so such a compound's gap is typically 0.6 to 1.1 eV too narrow, and can close."], "caution": "Some of these results are doubtful; see the notes after them.", "structure": {"cell": {"a": 4.175, "c": 12.172}, "sites": [["Ag", "1a", 0, 0, 0], ["In", "1d", 0, 0, 0.5], ["In", "2f", 0.5, 0.5, 0.2597], ["P", "2g", 0, 0.5, 0.3795], ["Se", "2g", 0, 0.5, 0.8686]], "relaxed_in": "r²SCAN+rVV10", "starting_structure": "a calculated one, made by putting other elements into a structure from the Materials Project or the Crystallography Open Database and relaxing it with the learned potential PET-OMat"}, "values": {"host_band_gap_eV": 0.94, "stable_charges": [1, 0], "transition_levels": [{"charges": "+1/0", "above_valence_band_eV": 0.93, "below_conduction_band_eV": 0.01, "kind": "shallow donor"}]}, "ground_state": {"method": "r²SCAN+rVV10", "program": "our DFT code", "energy_above_hull_meV_per_atom": 12, "magnetic_order": "none"}, "notes_on_the_results": {"notes": ["Charges from +1 to −1 were calculated, in a supercell of 64 atoms whose images lie 11.8 Å apart. There, at one mean-value k-point, away from Γ, VASP relaxed twelve defect structures with PBEsol, and then, with r²SCAN+rVV10, the best at each charge that the defect held. A relaxation stops, often at its first step in the second functional, once it is predicted to gain under 4 meV more in the first or 8 meV in the second, and that gain is counted. One that runs out of steps may have up to 50 meV left. The size correction (after Kumagai and Oba) uses a static permittivity of 10.3 to 11.2 by axis, from our DFT code's perturbation theory with r²SCAN. That functional gives this crystal a direct gap of only 0.47 eV, so the permittivity is a rough one, from a coarse k-mesh that avoids the points of high symmetry. Of two sites it is on the one that is lowest at a charge of +1, by 0.12 eV in PBEsol. Its other charges were started only there, and on another site its levels may differ.", "VASP then ran HSE06 on two of the defect's structures and on the perfect cell, with the atoms held. Those are the states that were stable in r²SCAN or might become so, and the hybrid hasn't tested any other charge. The valence-band top is the perfect cell's highest level, moved by r²SCAN's step from its k-point to the true top, and the gap of 0.9 eV is HSE06's by our DFT code.", "As the Fermi level rises through the gap, the defect's charge goes from +1 to 0. (+1/0) is shallow: no deeper state of its electron was found, and a hydrogen-like model with a calculated band mass of 0.091 free-electron masses binds it by roughly 0.01 eV. No negative state was found to be stable in the gap.", "Counting from the valence-band top, the study from r²SCAN+rVV10's energies, in the same gap, has (+1/0) shallow, about 0.01 eV from the conduction-band bottom by a hydrogen-like model.", "At a charge of +1, it has 4 P at 2.53 Å, where In had 4 P at 2.55 Å.", "In HSE06 some of the charge is in a band at a charge of 0, so that state is left out.", "These further numbers aren't settled. A state at a charge of 0 isn't counted, since some of the charge is in a band. If it is counted, then by HSE06's own states, at +1 and 0, (+1/0) lies 0.59 eV inside the conduction band. The energy of so spread an electron depends on the cell. At its one k-point, the perfect crystal's lowest empty level lies 0.93 eV above the conduction-band bottom, and the electron gains up to 0.08 eV by exchange with itself."], "on_the_method": {"known_error": "Twenty donors' levels were 0.13 eV from measured ones on average, but the eight deeper than 0.1 eV were 0.3 off and the worst 1.2."}}, "run_times": {"this_property": ["Our DFT code, r²SCAN single point, 2 runs (8 atoms): 8 s (50 k-points) and 14 s (243 k-points) on 4 vCPUs (AMD EPYC).", "Our DFT code, r²SCAN single point with band energies, 2 runs (8 atoms, 128 k-points): 12 s (bands at 3 k-points) and 20 s (bands at 78 k-points) on 4 vCPUs (AMD EPYC).", "Our DFT code, HSE06 single point, 2 runs (8 atoms, 147 k-points): 49 to 68 s each on 16 vCPUs (AMD EPYC).", "Our DFT code, r²SCAN single point with band energies (8 atoms, 147 k-points, bands at 4 k-points): 12 s on 4 vCPUs (AMD EPYC).", "Our DFT code, r²SCAN DFPT permittivity and Born charges with their ground state (8 atoms, 36 k-points): 3.8 min on 4 vCPUs (AMD EPYC).", "Our DFT code, r²SCAN DFPT Γ-point phonons with their ground state (8 atoms, 36 k-points): 12 min on 4 vCPUs (AMD EPYC).", "pydefect, finite-size charge corrections, 12 runs: 2 to 3 s each on 4 vCPUs (AMD EPYC), summing to 28 s.", "Its runs, timed or not, include those on the perfect crystal, and the semilocal search for the defect's structures."]}}